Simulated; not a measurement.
{"formula": "Si", "space_group": "Fd-3m", "property": "band gap", "method": {"name": "HSE06, without phonons or spin–orbit coupling, but for the values that name the coupling", "program": "dft", "known_error": "In our tests on 150 semiconductors to which it gave 1 to 4 eV, HSE06 missed the measured gap by 0.3 eV on average, and was up to about 1 eV too narrow in ionic ones."}, "notes": ["HSE06's band edges were sought on its k-mesh, at points where the ground state's bands lie at or near their edges, and where its own levels pointed to a narrower gap. So a place that symmetry doesn't fix is usually taken from those bands, and is only rough.", "Coordinates of k are in the reciprocal axes of the conventional cell."], "values": {"band_gap_eV": 1.14, "gap_type": "indirect", "valence_top_at": "Γ", "conduction_bottom_at": "near k = (0.86, 0, 0)", "least_direct_gap_eV": 3.31, "least_direct_gap_at": "Γ", "band_gap_with_spin_orbit_eV": 1.12}, "measured": ["The measured band gap is 1.17 eV, an indirect gap, extrapolated to 0 K, taken here to be of the form with space group Fd-3m (quoted by Ghosh et al., Scientific Reports, 2016).", "The measured least direct gap is 3.29 eV, at 300 K, by electroreflectance, on a single crystal (Kondo, thesis, 1977).", "A measured gap includes the effects of vibrations and of spin–orbit coupling, which usually narrow it, and an optical one is lower again by the exciton's binding. Where the gap is indirect, a value that isn't said to be direct or indirect may be the lowest direct gap.", "Measured: band gap 1.12 eV (cubic, 298 K).", "Measured: band gap 1.14 eV (diamond).", "Measured: band gap 1.14 eV (diamond, 298 K).", "Measured: smallest direct gap 3.37 eV (0 K, at Gamma point).", "Measured: smallest direct gap 3.4 eV (300 K)."], "structure": {"origin_choice": 2, "cell": {"a": 5.444}, "sites": [["Si", "8a", 0.125, 0.125, 0.125]], "relaxed_in": "r²SCAN", "starting_structure": "a measured one from the Crystallography Open Database"}, "ground_state": {"method": "r²SCAN", "program": "dft", "energy_above_hull_meV_per_atom": 0, "band_gap_eV": 0.77, "magnetic_order": "none"}, "notes_on_the_results": {"notes": ["The gap with spin–orbit coupling is HSE06's, less the 0.02 eV that the coupling takes from the gap in r²SCAN on this structure."]}, "run_times": {"this_property": ["HSE06 single point with band energies (2 atoms, 7×7×7 k-mesh, bands at 2 k-points): 4 s on 16 vCPUs (Intel Xeon).", "r²SCAN+SOC single point with band energies (2 atoms, 7×7×7 k-mesh, with a search for the band edges): 3 s on 4 vCPUs (Intel Xeon).", "Together these used 76 vCPU-seconds.", "Of these, the runs added for a study of the band edges with spin–orbit coupling used 12 vCPU-seconds."]}}